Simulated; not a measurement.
{"formula": "Hf6MnIr5", "space_group": "Immm", "property": "plasma frequency and Fermi velocity", "method": {"name": "r²SCAN", "program": "The DFT code and BoltzTraP2 26.3.1", "known_error": "In our tests on 28 metals, its plasma frequencies missed the measured ones by 13% in the median and were mostly too high, most of all in the magnets Fe and FeSn, at 1.7 and 2.6 times the measured."}, "notes": ["BoltzTraP2 interpolated the bands from 3306 irreducible k-points. The sums over the Fermi surface are at 300 K, without spin–orbit coupling. The plasma frequency is Drude's, unscreened. All electrons are taken to have one mean free path λ, which isn't calculated. Correlations that make electrons heavier are left out."], "values": {"plasma_frequency_eV": 3.31, "rms_fermi_velocity_1e5_m_per_s": 3.27, "resistivity_times_mean_free_path_1e-16_ohm_m2": 16.2, "lowest_plasma_frequency_eV": 3.19, "highest_plasma_frequency_eV": 3.51, "resistivity_times_mean_free_path_along_best_axis_1e-16_ohm_m2": 14.8, "resistivity_times_mean_free_path_along_worst_axis_1e-16_ohm_m2": 17.2}, "structure": {"cell": {"a": 4.596, "b": 6.392, "c": 14.056}, "sites": [["Hf", "4g", 0, 0.2502, 0], ["Hf", "8l", 0, 0.2477, 0.337], ["Mn", "2b", 0, 0.5, 0.5], ["Ir", "2c", 0.5, 0.5, 0], ["Ir", "4i", 0, 0, 0.1583], ["Ir", "4j", 0.5, 0, 0.318]], "relaxed_in": "r²SCAN", "starting_structure": "a calculated one from the Alexandria database"}, "ground_state": {"method": "r²SCAN", "program": "dft", "energy_above_hull_meV_per_atom": 85, "magnetic_order": "none"}, "notes_on_the_results": {"notes": ["The plasma frequency is 3.51 eV along b, 3.23 along c and 3.19 along a, with a root mean square of 3.31. On their own k-mesh, these sums have 0.68 states per eV and atom at the Fermi level.", "The resistivity times λ is 14.8 × 10⁻¹⁶ Ω m² along b, 16.9 along c and 17.2 along a, with a harmonic mean of 16.2."]}, "run_times": {"this_property": ["r²SCAN single point with band energies, 13 runs (12 atoms, 240 k-points): from 11 s (bands at 77 k-points) to 99 s (bands at 320 k-points) on 16 vCPUs, summing to 11 min.", "BoltzTraP2, band interpolation and Boltzmann transport, 4 runs (12 atoms, 9 bands): from 4 s (77 irreducible k-points) to 16 s (1,178 irreducible k-points) on 4 vCPUs (AMD EPYC), summing to 32 s.", "BoltzTraP2, band interpolation and Boltzmann transport (12 atoms, 9 bands, 3,306 irreducible k-points): 36 s on 32 vCPUs (Intel Xeon).", "Together these used 3.3 vCPU-hours."]}}